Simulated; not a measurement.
{"formula": "Gd3OsAl3Ge2", "space_group": "P-62m", "property": "Mössbauer parameters", "of": {"nucleus": "155Gd"}, "method": {"name": "r²SCAN", "program": "dft", "known_error": "In our tests its isomer shifts missed 17 measured ones by 0.02 mm/s on average, of a range of 0.7."}, "notes": ["The parameters are for atoms at rest. Velocities are for the γ ray of 86.5 keV. The coupling is eQVzz, for the ground level's tabulated quadrupole moment Q of +1270 mb (Stone, IAEA, INDC(NDS)-0833, 2021).", "The isomer shift is against a source in SmPd₃, from the density at the nucleus by a straight line that is fitted to the measured shifts of 17 sites. Thirteen of those sites are in closely related silicides, and none is in an oxide. In our tests on three metals, Vzz was 0.4 to 1.6 times the measured one.", "Spin–orbit coupling is left out, which can move the gradients at and beside Gd and Os. In our tests it moved some heavy elements' by next to nothing, and Bi's in Bi₂Se₃ by over half.", "The gradients are those of the magnetic state, whose order, uneven filling of the orbitals or slight distortion can give a site a gradient or an asymmetry that the structure's symmetry forbids.", "The remaining notes are on the crystal's structure and ground state.", "r²SCAN can choose the wrong magnetic order in a metal."], "structure": {"cell": {"a": 7.01, "c": 4.279}, "sites": [["Gd", "3f", 0.4154, 0, 0], ["Os", "1a", 0, 0, 0], ["Al", "3g", 0.7771, 0, 0.5], ["Ge", "2d", "1/3", "2/3", 0.5]], "relaxed_in": "r²SCAN", "starting_structure": "a calculated one from the Open Quantum Materials Database"}, "values": {"sites": {"Gd": {"isomer_shift_mm_per_s": 0.38, "quadrupole_coupling_mm_per_s": 2.15, "Vzz_1e21_V_per_m2": 4.88, "asymmetry": 0.22, "Vzz_axis": "along c"}}}, "ground_state": {"method": "r²SCAN", "program": "dft", "energy_above_hull_meV_per_atom": 0, "magnetic_order": "ferromagnetic"}, "notes_on_the_results": {"notes": ["No hyperfine field is given, since in our tests at Eu and Gd its contact part was 3 to 8 times the whole measured field."]}, "run_times": {"this_property": ["r²SCAN single point with electric field gradients, 2 runs (9 atoms, spin-polarised): 61 s (1,215 k-points) and 2.4 min (2,736 k-points) on 16 vCPUs (Intel Xeon)."]}}